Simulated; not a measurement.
{"formula": "MnS2O6F2", "space_group": "P-3", "property": "lattice thermal conductivity", "of": {"temperature_K": 600}, "method": {"name": "the phonons' Boltzmann equation with three-phonon, four-phonon and isotope scattering but none by spins, and wave-like tunnelling between branches, on forces from r²SCAN+U+rVV10", "program": "The DFT code, phono3py 4.13 and FourPhonon 1.3, with our own scripts for the force constants", "known_error": "In our tests near 300 K, some in PBEsol, crystals that were too anharmonic for this method or had imaginary modes came out at 0.3 to 4 times the measured value."}, "notes": ["The crystal is taken as perfectly ordered, and any mixing of its elements on one kind of site, as in a solid solution, would usually lower the conductivity, and greatly if their masses differ widely.", "Wavevectors q are in the reciprocal axes of the conventional cell.", "The remaining notes are on the crystal's structure and ground state.", "In our tests on oxides of divalent Mn or Ni, the gap in r²SCAN with a U was mostly too narrow, by up to 1.8 eV.", "r²SCAN+U+rVV10 can choose the wrong magnetic order, or give one to a crystal that really has none."], "caution": "Some of these results are doubtful; see the notes after them.", "values": {"conductivity_W_per_m_K": null}, "structure": {"cell": {"a": 5.104, "c": 6.683}, "sites": [["Mn", "1a", 0, 0, 0], ["S", "2d", "1/3", "2/3", 0.2391], ["O", "6g", 0.0769, 0.3755, 0.188], ["F", "2d", "1/3", "2/3", 0.4723]], "relaxed_in": "r²SCAN+U+rVV10 (U = 1.7 eV on Mn)", "starting_structure": "a guess, made by putting other elements into another crystal's structure, and relaxing or resizing it with learned potentials"}, "ground_state": {"method": "r²SCAN+U+rVV10", "program": "dft", "energy_above_hull_meV_per_atom": 0, "magnetic_order": "antiferromagnetic"}, "notes_on_the_results": {"notes": ["The conductivity isn't settled, since the calculation gives its phonons a mean width of 24.4% of their frequencies, counting none as over 100%, which is too wide for the method, whose limit is 8%. That width may be the method's error, since the crystal has stiff bonds, with phonons up to 1343 cm⁻¹, and where such bonds swing, as in a molecular ion, this method can overstate four-phonon scattering. Without four-phonon scattering, whose calculated rates are unsure once they are so high, the mean width would be 5.4%. The fitted force constants give no imaginary phonon.", "Much of the heat would pass by tunnelling between modes, which this method overestimates in a crystal of weakly bound layers, chains or molecules. The solution itself came to 0.95 W/(m K), as a mean over directions. That and the figures below may be far off, and count as no values. In our tests, crystals that were too anharmonic mostly came out at 0.4 to 0.9 times their measured conductivities, but CuI at 4 times. The force constants were fitted to the forces in 64 randomly displaced supercells, with Born charges found by perturbation theory with PBEsol+U, on the crystal as relaxed in that, with a U of 3.9 eV on Mn.", "By direction, the solution came to 1.10 W/(m K) in the plane of a and b, and 0.65 along c. The lowest isn't settled, since much of it is tunnelling between modes, which this method overestimates across weakly bound layers or chains.", "The forces are those of the antiferromagnetic state that was calculated, at 0 K. Its spins then have less symmetry than the crystal, so the fit averages the force constants over their domains, and misses the harmonic forces by 0.8%. Heat that the spins carry is left out, and so is their scattering of phonons. That scattering would lower the lattice's part, above all where the spins are disordered. In our test at 300 K, MnF₂, MnO and MnTe, and NiO and Fe₂O₃ with a U, came out at 0.7 to 1.4 times their measured conductivities, but Cr₂O₃ at 3.4 times.", "The heat capacity is 2.58 MJ/(m³ K). In displacements as large as classical thermal motion's, the cubic forces are 19% of the harmonic ones. The strongest bonds set that figure, which says little of a loosely held atom. Over all the modes, most of which carry little heat, the phonons' widths are on average 24.4% of their frequencies, and would be 5.4% without four-phonon scattering. Four-phonon collisions make 51% of the scattering of those that carry the heat.", "Half of the heat is carried by phonons below 44 cm⁻¹, and nine tenths below 246, in a spectrum that reaches 1343 and whose widest gap runs from 855 to 1085. Half is carried by free paths of over 2.6 nm, in modes that hold 0.93% of the heat capacity. Half is carried by phonons that are faster than 2.2 km/s, and half by those that live longer than 1.1 ps. These medians follow whichever modes still carry the heat, so more scattering can raise them.", "By frequency, in steps of 100 cm⁻¹ from zero, the shares of the heat are 79, 6, 9, 0, 1 and 2%, with 4% above 600. By branch, counted from the lowest at each wavevector, the first 6 carry 17, 32, 29, 0, 0 and 0%, and the other 27 together 20%.", "These are the 8 modes with the largest shares of the heat on this mesh of 847 wavevectors, each with its number of equivalent wavevectors, its frequency, speed and lifetime, and their joint share: branch 3 at q = (1/11, 0, 0), ×6, 27 cm⁻¹, 4.0 km/s, 4.6 ps, 8.7%; branch 2 at q = (1/11, 0, 0), ×6, 18 cm⁻¹, 2.7 km/s, 6.5 ps, 5.6%; branch 3 at q = (1/11, 0, 1/7), ×6, 32 cm⁻¹, 3.0 km/s, 2.5 ps, 2.5%; branch 1 at q = (1/11, 0, 1/7), ×6, 17 cm⁻¹, 2.2 km/s, 4.4 ps, 2.3%; branch 1 at q = (1/11, 0, 0), ×6, 15 cm⁻¹, 2.4 km/s, 3.2 ps, 2.1%; branch 2 at q = (0, 1/11, 1/7), ×6, 19 cm⁻¹, 1.9 km/s, 5.3 ps, 2.0%; branch 3 at q = (1/11, 1/11, 0), ×6, 45 cm⁻¹, 3.5 km/s, 1.8 ps, 2.0%; branch 3 at q = (0, 0, 1/7), ×2, 21 cm⁻¹, 2.8 km/s, 5.0 ps, 1.8%. The modes nearest Γ also stand for the longer waves that the mesh misses, so their shares, and those of the lowest frequencies, depend on the mesh. The four-phonon rates are sampled at random, so the lifetime and share of a mode that is scattered mostly that way can be far off.", "It would be 59% higher without four-phonon scattering, the same with one isotope of each element, and the same by relaxation times, which treat every collision as resisting the flow. Tunnelling between modes gives 69% of it, or 0.66 W/(m K), which is left out of the shares of the heat above. Our own correction for the longest sound waves, which phono3py's mesh samples poorly, gives 4% of the conductivity. In grains of 100 nm, whose walls scatter every phonon, it is 0.94 W/(m K), or 99% as much. That includes 0.66 W/(m K) of tunnelling, which was calculated again with the walls' scattering added to the modes' widths. Of the heat in those grains, tunnelling aside, half is carried below 45 cm⁻¹ and nine tenths below 250, and the lowest three branches carry 77%. Tunnelling isn't calculated again for the mean values without four-phonon scattering and with one isotope of each element, but is held at 0.66 W/(m K).", "By the fitted force constants, the lowest optical mode at Γ is 91 cm⁻¹, with 61% of its kinetic energy on O, 22% on F and 17% on S; and the lowest mode of the waves that double the cell, at A, is 37 cm⁻¹, moving the atoms mostly perpendicular to c, with 46% of its kinetic energy on O, 26% on S and 21% on Mn. Under 40 cm⁻¹ the fit can be off by tens of cm⁻¹, and can hide a weak instability. A mode can be low because its atoms are heavy, so these shares needn't show which atom is held most loosely.", "At 600 K its phonons are strongly damped. Heat then also shifts their frequencies, which is left out, and can change the value by a third or more. The widths and the four-phonon share may be too high, and the conductivity too low, since the crystal has stiff bonds, with phonons up to 1343 cm⁻¹, and where such bonds swing, as in a molecular ion, this method can overstate four-phonon scattering.", "A separate calculation of its harmonic spectrum, by frozen waves, found no imaginary mode at its own wavevectors."]}, "run_times": {"this_property": ["Drawing of randomly displaced supercells: 3 s on 4 vCPUs (AMD EPYC).", "r²SCAN+U+rVV10 single point, 68 runs (spin-polarised): from 12 s (66 atoms, 4 k-points) to 50 s (110 atoms, 8 k-points) on 16 vCPUs (AMD EPYC), summing to 27 min.", "PBEsol+U single point (22 atoms, 45 k-points, spin-polarised): 9 s on 16 vCPUs (AMD EPYC).", "PBEsol+U relaxation, 3 runs (22 atoms, spin-polarised): from 10 s (36 k-points, 2 steps) to 28 s (45 k-points, 14 steps) on 16 vCPUs (AMD EPYC), summing to 58 s.", "PBEsol+U single point with band energies, 2 runs (22 atoms, 96 k-points, spin-polarised): 19 s (bands at 33 k-points) and 35 s (bands at 116 k-points) on 16 vCPUs (AMD EPYC).", "PBEsol+U DFPT permittivity and Born charges with their ground state (22 atoms, 36 k-points, further k-points of its own for the field's response, spin-polarised): 35 s on 16 vCPUs (AMD EPYC).", "phono3py and FourPhonon, phonon Boltzmann transport with three-phonon scattering and randomly sampled four-phonon processes, after a fit of force constants to given forces (11 atoms, 847 three-phonon q-points): 5.1 min on 16 vCPUs (AMD EPYC).", "Together these used 9.2 vCPU-hours."]}}